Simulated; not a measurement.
{"formula": "TiWRh6", "space_group": "P-6m2", "property": "optical response and colour of a metal", "method": {"name": "r²SCAN", "program": "dft", "known_error": "In our tests on 21 metals, its reflectance near 633 nm missed the measured one by 4 percentage points in the median, but by 19 to 28 in copper, TiN and AuAl₂, and in an earlier test by 38 in VN."}, "notes": ["The spectrum is that of independent particles, without local fields or spin–orbit coupling. The free electrons' damping isn't calculated, but taken as 0.1 eV. The transitions between bands are smeared by 0.1 eV, and their lifetimes, which would smooth peaks and dips, are left out.", "A reflectance is a flat surface's at normal incidence, and the colour is that of its mirror reflection in daylight. They and ε are means over polarisations. The film is free-standing and has that mean ε, and the sunlight is AM1.5G. The sphere is far smaller than the wavelength, and a value for a range is a mean over photon energy.", "The lowest plasmon is taken as the first energy at which ε₁ rises through zero with an ε₂ under 2, or under 5 if that zero is sharp. The strongest peak of energy loss can lie far higher. Over 8 eV ε₁ often grazes zero, so the plasmon can be many eV wide, and another zero could have counted. Its energy hasn't been tested against measurement."], "structure": {"cell": {"a": 5.443, "c": 4.36}, "sites": [["Ti", "1a", 0, 0, 0], ["W", "1d", "1/3", "2/3", 0.5], ["Rh", "3j", 0.5004, 0.4996, 0], ["Rh", "3k", 0.8318, 0.1682, 0.5]], "relaxed_in": "r²SCAN", "starting_structure": "a calculated one from the Open Quantum Materials Database"}, "values": {"unscreened_plasma_energy_of_free_electrons_eV": 5.03, "least_unscreened_plasma_energy_over_polarisations_eV": 4.96, "polarisation_of_plasmon_and_onset": "none, as they are those of the mean ε", "lowest_plasmon_eV": 10.29, "interband_onset_eV": null, "reflectance_percent": {"450 nm": 69, "550 nm": 66, "633 nm": 62, "650 nm": 61}, "permittivity_at_633_nm": {"ε1": 18, "ε2": 44}, "interband_ε2": {"0.5 eV": 62, "0.75 eV": 41, "1 eV": 35, "1.25 eV": 31, "1.5 eV": 35, "2 eV": 44, "3 eV": 36, "5 eV": 9.1}, "colour_CIELAB": {"L*": 85, "a*": -2, "b*": -3, "C*": 3}, "sunlight_absorbed_by_an_opaque_piece_percent": 36, "daylight_through_a_10_nm_film_percent": 7, "width_of_hyperbolic_range_eV": 0.0, "absorption_of_a_small_sphere_in_water_um2_per_um3": {"400 to 700 nm": 5.5, "700 to 1350 nm": 3.1}, "mean_interband_ε2_from_800_to_2500_nm": 39}, "ground_state": {"method": "r²SCAN", "program": "dft", "energy_above_hull_meV_per_atom": 0, "magnetic_order": "none"}, "notes_on_the_results": {"notes": ["The free electrons' plasma energy is 5.03 eV (5.0 across c and 5.2 along c). The mean ε₁ first rises through zero at 0.95 eV, but with an ε₂ of 39 that is too damped to count as a plasmon. The lowest zero that is sharp, or has little loss, is the plasmon at 10.29 eV.", "Up to 8 eV, the mean ε₂ of the transitions between bands has a local peak of 53 at 2.3 eV. It is already over 1 at 0.3 eV, the lowest energy that is looked at, so no onset is given. A clear window, in which it stays under 1 just above the plasmon, is looked for only where the plasmon lies under 5 eV.", "At 633 nm, depending on the polarisation, it reflects 63% across c and 59% along c, a contrast of 4 points.", "The absorption of a small sphere of it in water has no strong, clear peak between 0.5 and 5 eV, but rises to 40 μm² per μm³ by 5 eV. The sphere's plasmon needs ε₁ near −3.5 and a small ε₂.", "From 2.38 eV to 2.57 eV, ε₁ is negative for one polarisation and positive for another. But to count as hyperbolic it has to be larger in size than ε₂ in both, and no such range is 0.05 eV wide. Within that stretch it comes nearest at 2.46 eV, where ε is −4.4 + 48i across c and 4.5 + 50i along c."]}, "run_times": {"this_property": ["r²SCAN single point with independent-particle optics (8 atoms, 640 k-points, 141 bands, k·p interpolation between the k-points): 2.0 min on 4 vCPUs (Intel Xeon)."]}}